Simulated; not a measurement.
{"formula": "MgSc4S5", "space_group": "I4/m", "property": "band gap", "method": {"name": "HSE06, without phonons or spin–orbit coupling", "program": "dft", "known_error": "In our tests HSE06 closed several narrow gaps, of up to 0.3 eV, and an optical one of 0.75 eV. A zero can also be false where the real crystal has a lower symmetry."}, "notes": ["The calculation keeps the crystal's symmetry, so it could miss a gap that needs orbitals or charges to order, or atoms to pair."], "structure": {"cell": {"a": 8.239, "c": 5.208}, "sites": [["Mg", "2a", 0, 0, 0], ["Sc", "8h", 0.198, 0.3992, 0], ["S", "2b", 0, 0, 0.5], ["S", "8h", 0.097, 0.7058, 0]], "relaxed_in": "r²SCAN", "starting_structure": "a calculated one from the Alexandria database"}, "values": {"band_gap_eV": 0.0}, "ground_state": {"method": "r²SCAN", "program": "dft", "energy_above_hull_meV_per_atom": 49, "band_gap_eV": 0.0, "magnetic_order": "none"}, "run_times": {"this_property": ["HSE06 single point with band energies (10 atoms, 5×5×5 k-mesh, bands at 8 k-points): 23 s on 16 vCPUs (AMD EPYC)."]}}